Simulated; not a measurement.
{"formula": "MgNiO2", "space_group": "R-3m", "property": "infrared spectrum", "method": {"name": "r²SCAN+U (U = 2.4 eV on Ni), from the harmonic vibrations at Γ and the Born charges, with those charges from Berry phases, and with the electronic permittivity in HSE06", "program": "dft", "known_error": "In our tests of r²SCAN on 200 measured infrared and Raman lines of 41 crystals, half of the frequencies were within 1.6% and nine in ten within 7%, soft ones worst, but no intensity was compared with a measurement; none of those tests was on a magnet."}, "notes": ["In our tests HSE06's electronic permittivity was 5% below the measured one in MnO, and 7 to 25% below PBEsol+U's in four oxides.", "By symmetry, the optical modes are A1g + Eg, seen in Raman spectra alone; and 2A2u + 2Eu, seen in infrared spectra alone.", "Only a few kinds of bond are examined in naming a mode's motion, so it may also stretch others.", "The lines are at their harmonic, transverse frequencies. Stability away from Γ wasn't calculated. Intensities are areas, averaged over directions and for a mole of the formula as it's written. A relative one has the largest as 100, and is null where symmetry forbids the line. Brackets give the direction of the field that is absorbed. Only the main shares of the kinetic energy are given.", "The remaining notes are on the crystal's structure and ground state.", "In our tests on oxides of divalent Mn or Ni, the gap in r²SCAN with a U was mostly too narrow, by up to 1.8 eV.", "r²SCAN+U can choose the wrong magnetic order, or give one to a crystal that really has none."], "values": {"infrared_active_lines": 4, "strongest_line_cm-1": 405, "its_intensity_km_per_mol": 1498, "total_intensity_km_per_mol": 2307, "highest_polar_longitudinal_frequency_cm-1": 674, "lines": [{"frequency_cm-1": 241, "symmetry": "Eu (⊥ c)", "relative_intensity": 0, "raman_active": false, "kinetic_energy": "Mg 52%, Ni 42%"}, {"frequency_cm-1": 368, "symmetry": "Eg", "relative_intensity": null, "raman_active": true, "kinetic_energy": "O 100%"}, {"frequency_cm-1": 369, "symmetry": "A2u (∥ c)", "relative_intensity": 34, "raman_active": false, "kinetic_energy": "O 65%, Ni 34%", "motion": "stretches Ni–O"}, {"frequency_cm-1": 405, "symmetry": "Eu (⊥ c)", "relative_intensity": 100, "raman_active": false, "kinetic_energy": "O 66%, Mg 27%", "motion": "stretches Mg–O and Ni–O"}, {"frequency_cm-1": 433, "symmetry": "A2u (∥ c)", "relative_intensity": 20, "raman_active": false, "kinetic_energy": "Mg 79%", "motion": "stretches Mg–O"}, {"frequency_cm-1": 569, "symmetry": "A1g", "relative_intensity": null, "raman_active": true, "kinetic_energy": "O 100%"}]}, "structure": {"cell": {"a": 2.976, "c": 14.412}, "sites": [["Mg", "3a", 0, 0, 0], ["Ni", "3b", 0, 0, 0.5], ["O", "6c", 0, 0, 0.251]], "relaxed_in": "r²SCAN+U (U = 2.4 eV on Ni)", "starting_structure": "a calculated one from the Open Quantum Materials Database"}, "ground_state": {"method": "r²SCAN+U", "program": "dft", "energy_above_hull_meV_per_atom": 10, "magnetic_order": "antiferromagnetic"}, "notes_on_the_results": {"notes": ["The Born charges, as means over directions and each element's atoms, are 2.19 for Mg, 1.92 for Ni and −2.05 for O."]}, "run_times": {"this_property": ["r²SCAN+U finite-difference Γ-point phonons with their ground state (8 atoms, 128 k-points, spin-polarised): 32 s on 16 vCPUs (Intel Xeon).", "r²SCAN+U single point with Berry-phase polarisation, 5 runs (8 atoms, 8×8×8 k-mesh, spin-polarised): 10 to 38 s each on 4 vCPUs (Intel Xeon), summing to 2.5 min.", "HSE06 single point (8 atoms, 49 k-points, spin-polarised): 7 s on 16 vCPUs (Intel Xeon).", "HSE06 DFPT permittivity and Born charges with their ground state (8 atoms, 49 k-points, further k-points of its own for the field's response, spin-polarised): 77 s on 16 vCPUs (Intel Xeon).", "Together these used 41 vCPU-minutes."]}}